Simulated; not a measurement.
{"formula": "In4SiS4", "space_group": "Cc", "property": "Pockels effect", "method": {"name": "r²SCAN perturbation theory for χ⁽²⁾, the Raman tensors and the Born charges, and r²SCAN+rVV10 finite displacements for the vibrations at Γ, in a clamped cell at 0 K and at low optical frequency", "program": "The DFT code, with our own scripts for combining those by Veithen, Gonze and Ghosez's formula", "known_error": "In our tests on three crystals whose gaps in r²SCAN are under 1.5 eV, CdSe's r was 0.9 times the measured one, GaAs's 1.4 times, and CuCl's had the wrong sign."}, "notes": ["r is in Voigt's notation, with x along a, y along b and z normal to both. Symmetry gives the entries that aren't listed, and all change sign in the inverted crystal.", "Each largest value is over all polarisations of the light and directions of the field. The field's sense, which isn't given, is the one that makes r positive, and its parts' signs follow that.", "A field E changes the refractive index n by −n³rE/2.", "The electrons' and the ions' parts are given for the six largest entries only."], "caution": "The crystal's structure or ground state is in some doubt; see the notes after the results.", "structure": {"cell": {"a": 13.619, "b": 10.829, "c": 6.843, "beta": 115.15}, "sites": [["In", "4a", 0, 0.1101, 0], ["In", "4a", 0.1755, 0.3877, 0.2787], ["In", "4a", 0.0449, 0.3902, 0.5886], ["In", "4a", 0.2329, 0.1072, 0.4587], ["Si", "4a", 0.3114, 0.2576, 0.9741], ["S", "4a", 0.1522, 0.19, 0.7898], ["S", "4a", 0.3097, 0.4426, 0.0816], ["S", "4a", 0.4018, 0.2462, 0.7841], ["S", "4a", 0.3974, 0.1483, 0.2538]], "relaxed_in": "r²SCAN+rVV10", "starting_structure": "a guess, made by putting other elements into another crystal's structure, and relaxing or resizing it with learned potentials"}, "values": {"largest_r_pm_per_V": 11.3, "largest_n3r_pm_per_V": 400, "largest_n3r_over_the_permittivity_along_the_field_pm_per_V": 12.7, "of_the_largest_r": {"light_polarised": "at θ = 30° from z and φ = 0° from x", "field": "at θ = 46° from z and φ = 0° from x", "electrons_part_pm_per_V": 0.87, "ions_part_pm_per_V": 10.4, "clamped_permittivity_along_the_field": 32.5, "vibrations_that_give_most": [{"frequency_cm-1": 28, "part_pm_per_V": 5.65, "kinetic_energy": "90% on In"}, {"frequency_cm-1": 55, "part_pm_per_V": 1.66, "kinetic_energy": "92% on In"}, {"frequency_cm-1": 49, "part_pm_per_V": 1.55, "kinetic_energy": "85% on In and 12% on S"}]}, "of_the_largest_n3r_over_the_permittivity": {"light_polarised": "at θ = 27° from z and φ = 0° from x", "field": "at θ = 33° from z and φ = 0° from x", "refractive_index": 3.285, "r_pm_per_V": 11.0, "electrons_part_pm_per_V": 1.04, "ions_part_pm_per_V": 9.99, "clamped_permittivity_along_the_field": 30.9, "vibrations_that_give_most": [{"frequency_cm-1": 28, "part_pm_per_V": 5.53, "kinetic_energy": "90% on In"}, {"frequency_cm-1": 55, "part_pm_per_V": 1.73, "kinetic_energy": "92% on In"}]}, "r_pm_per_V": {"r11": -8.62, "r31": -7.26, "r33": -6.54, "r21": -3.81, "r53": -3.14, "r42": -1.61, "r13": -0.79, "r51": -0.66, "r62": -0.38, "r23": 0.12}, "electrons_parts_pm_per_V": {"r11": -1.12, "r31": -0.31, "r33": -1.24, "r21": 0.07, "r53": -0.27, "r42": 0.25}, "ions_parts_pm_per_V": {"r11": -7.5, "r31": -6.96, "r33": -5.3, "r21": -3.88, "r53": -2.87, "r42": -1.86}, "refractive_indices_for_light_polarised": {"at θ = 69° from z and φ = 180° from x": 3.122, "at θ = 21° from z and φ = 0° from x": 3.286, "along b": 3.617}}, "ground_state": {"method": "r²SCAN+rVV10", "program": "dft", "energy_above_hull_meV_per_atom": 93, "magnetic_order": "none"}, "notes_on_the_results": {"notes": ["The electrons' response keeps r²SCAN's own gap, which is about 1.1 eV on its k-mesh, though a mesh can miss the band edges. The cell is clamped, as above its acoustic resonances, so the part that a piezoelectric strain adds is left out.", "An assumed error of 0.06 eV/Å² in the force constants could change the largest r by about 1.69 pm/V.", "The product n³r is largest for about the same light and field as r.", "An assumed error of 0.06 eV/Å² in the force constants could change the r in the largest n³r over the permittivity by about 1.60 pm/V.", "The remaining notes are on the crystal's structure and ground state.", "The crystal's relaxation moved far from the starting structure.", "At its size, the gap in r²SCAN+rVV10 is typically 20 to 40% too narrow, by our tests, and can be under half the real one."]}, "run_times": {"this_property": ["r²SCAN DFPT Raman tensors and χ⁽²⁾ with their ground state (18 atoms, 36 k-points, 252-point k-mesh for the density and further k-points of its own for the field's response): 15 min on 16 vCPUs (Intel Xeon).", "r²SCAN+rVV10 finite-difference Γ-point phonons with their ground state, 2 runs (18 atoms): 13 min (60 k-points) and 18 min (196 k-points) on 16 vCPUs.", "r²SCAN DFPT permittivity and Born charges with their ground state (18 atoms, 60 k-points, further k-points of its own for the field's response): 3.4 min on 16 vCPUs (Intel Xeon).", "Together these used 13 vCPU-hours."]}}